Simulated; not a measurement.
{"formula": "C6H6CaCl2N2O", "space_group": "Pc", "property": "large polarons", "method": {"name": "r²SCAN+rVV10, by Fröhlich's model and Feynman's solution of it, from the band masses, the Born charges and the vibrations at Γ, with the response to a field in r²SCAN", "program": "dft", "known_error": "In our tests on six simple semiconductors and halides, the electrons' coupling lay within 20% of the value that follows from measurements in five (listed by Devreese, arXiv:cond-mat/0004497) and was half of it in CuCl (whose measured phonon we took from memory), and holes, edges of d or f bands and compounds of Pb, Bi or Po weren't tested."}, "notes": ["Masses are in electron masses, at the polar phonons' energy from each band edge, and α is the Fröhlich coupling. The model leaves out short-range forces, which can trap a carrier whatever its α.", "Here k is in the reciprocal vectors of the cell that is given.", "The remaining notes are on the crystal's structure and ground state.", "The gap in r²SCAN+rVV10 is typically 20 to 30% too narrow, by our tests."], "caution": "Some of these results are doubtful; see the notes after them.", "values": {"electron_frohlich_coupling": 4.86, "electron_polaron_binding_meV": 181, "electron_polaron_mass_m_e": 11, "hole_frohlich_coupling": 9.78, "hole_polaron_binding_meV": null, "hole_polaron_mass_m_e": null, "mean_longitudinal_polar_phonon_meV": 35}, "structure": {"cell": {"a": 3.883, "b": 8.152, "c": 14.905, "beta": 98.07}, "sites": [["Ca", "2a", 0.004, 0.073, -0.0036], ["C", "2a", -0.0424, 0.4516, 0.3148], ["C", "2a", 0.0192, 0.2203, 0.7849], ["C", "2a", 0.0512, 0.4973, 0.7328], ["C", "2a", 0.0762, 0.3296, 0.7166], ["C", "2a", 0.152, 0.2593, 0.6295], ["C", "2a", 0.9078, 0.4307, 0.8789], ["O", "2a", 0.0848, 0.1125, 0.6121], ["N", "2a", 0.2874, 0.3566, 0.5717], ["N", "2a", 0.9439, 0.2692, 0.8654], ["H", "2a", 0.0411, 0.0894, 0.7742], ["H", "2a", 0.0942, 0.4123, 0.1823], ["H", "2a", 0.3587, 0.4747, 0.5855], ["H", "2a", 0.3495, 0.304, 0.5141], ["H", "2a", 0.8371, 0.4655, 0.9442], ["H", "2a", 0.9245, 0.3229, 0.3291], ["Cl", "2a", 0.4656, 0.1037, 0.4114], ["Cl", "2a", 0.5446, 0.2603, 0.0727]], "relaxed_in": "r²SCAN+rVV10", "starting_structure": "a measured one from the Crystallography Open Database"}, "ground_state": {"method": "r²SCAN+rVV10", "program": "dft", "energy_above_hull_meV_per_atom": 167, "magnetic_order": "none"}, "notes_on_the_results": {"notes": ["ε∞ is 2.65 and ε₀ is 4.15, and 1/ε∞ − 1/ε₀, as a mean over directions, is 0.138. The longitudinal polar modes that screen most lie between 13 and 87 meV. One mean stands for them only roughly.", "Electrons, at the zone-boundary point k = (0.5, 0.5, 0): the conductivity mass is 2.6, and α uses ⟨√m⟩² = 2.6. Summed over the polar modes, α is 4.86, and with a mean phonon of 35 meV the length √(ħ/2mω) is 6.4 Å. The polaron is bound by 181 meV, and its mass is 11. With the band's anisotropy, the coupling adds to the polaron's mass, to first order, as α = 5.37 would in a round band. By direction and band, the masses run from about 1.4 to 6.3 or more, so one mass stands for them only roughly. The band is no ellipsoid, and by a rough estimate its warping could change the polaron's mass by a tenth to a fifth.", "Holes, at the zone-boundary point k = (0, 0.5, 0): the conductivity mass is 8.9, and α uses ⟨√m⟩² = 11. Summed over the polar modes, α is 9.78, and with a mean phonon of 35 meV the length √(ħ/2mω) is 3.2 Å. The polaron is bound by 454 meV, and its mass is 1900. With the band's anisotropy, the coupling adds to the polaron's mass, to first order, as α = 14.93 would in a round band. By direction and band, the masses run from about 2.4 to 57 or more, so one mass stands for them only roughly. The polaron's binding and mass count as no value, since so strongly coupled a carrier may well trap itself and hop, which a large polaron's model doesn't describe. Many carriers would lie further from the edge than the band was followed, so the conductivity mass and the polaron's mass are rough.", "Each band within 0.12 eV of an edge is calculated out to 0.4 Å⁻¹ from it, and interpolated smoothly between the calculated directions. The conductivity mass is from the carriers' mean squared speed in those bands, by Boltzmann's weights. Their kT is set to two fifths of the phonons' energy, so that a parabolic band's current would be carried at that energy.", "For the coupling and the range of masses, a band is taken as a parabola in each direction, which understates α and the polaron's mass where it flattens further out. Where it doesn't reach the phonons' energy, the parabola is fitted where it comes nearest to that, and is rough. In the coupling, a split-off band counts by its Boltzmann factor at 300 K, or is left out if it's over 0.04 eV away and flat in some direction. A polaron's mass is the conductivity mass times the factor that Feynman's whole solution gives for the ellipsoid that best fits its band.", "The lowest vibration at Γ, at 28 cm⁻¹, is too near zero to tell whether the crystal would distort."]}, "run_times": {"this_property": ["r²SCAN+rVV10 finite-difference Γ-point phonons with their ground state (36 atoms, 20 k-points): 5.7 min on 16 vCPUs (AMD EPYC).", "r²SCAN DFPT permittivity and Born charges with their ground state (36 atoms, 20 k-points, further k-points of its own for the field's response): 24 s on 16 vCPUs (Intel Xeon).", "r²SCAN+rVV10 single point with band energies, 2 runs (36 atoms, 20 k-points, bands at 105 k-points): 23 to 27 s each on 16 vCPUs (AMD EPYC).", "Together these used 1.8 vCPU-hours."]}}